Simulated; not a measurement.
{"formula": "ZnSiTeO6", "space_group": "P-31c", "property": "lattice thermal conductivity", "of": {"temperature_K": 300}, "method": {"name": "the phonons' Boltzmann equation with three-phonon, four-phonon and isotope scattering, and wave-like tunnelling between branches, on forces from r²SCAN", "program": "The DFT code, phono3py 4.13 and FourPhonon 1.3, with our own scripts for the force constants", "known_error": "In our test of r²SCAN near 300 K on 44 crystals that are bonded in three dimensions, it lay typically 13% above single crystals' measured values and 50% above polycrystals', and one in ten was off by a factor of 2."}, "notes": ["The crystal is taken as perfectly ordered, and any mixing of its elements on one kind of site, as in a solid solution, would usually lower the conductivity, and greatly if their masses differ widely.", "The conductivity is a mean over directions, for the perfect lattice as it is at 0 K, whether or not that survives to this temperature.", "The force constants were fitted to the forces in 78 randomly displaced supercells, with Born charges found by perturbation theory with r²SCAN.", "The strongest bonds set the cubic forces' share, which says little of a loosely held atom.", "The carriers' medians are weighted by the heat that each mode carries, and that of the free path needn't be the product of the other two. These medians follow whichever modes still carry the heat, so more scattering can raise them.", "Branches are counted from the lowest at each wavevector.", "The phonons' mesh has 405 wavevectors, and a listed mode's share of the heat is that of all its equivalent wavevectors together. The modes nearest Γ also stand for the longer waves that the mesh misses, so their shares, and those of the lowest frequencies, depend on the mesh.", "Tunnelling between branches is in the conductivity, and is left out of the shares of the heat and of the medians.", "Wavevectors q are in the reciprocal axes of the conventional cell.", "The values leave out spin–orbit coupling.", "The remaining notes are on the crystal's structure and ground state.", "The gap in r²SCAN is typically 20 to 30% too narrow, by our tests."], "values": {"conductivity_W_per_m_K": 8.0, "conductivity_by_axis_W_per_m_K": {"a": 9.3, "b": 9.3, "c": 5.4}, "isotopically_pure_conductivity_W_per_m_K": 8.1, "conductivity_in_100_nm_grains_W_per_m_K": 5.5, "conductivity_by_axis_within_one_100_nm_grain_W_per_m_K": {"a": 6.4, "b": 6.4, "c": 3.7}, "frequency_below_which_heat_is_carried_in_100_nm_grains_cm-1": {"50%": 99, "90%": 382}, "percent_of_heat_by_the_lowest_three_branches_in_100_nm_grains": 50, "lattice_thermal_diffusivity_mm2_per_s": 2.9, "isochoric_heat_capacity_MJ_per_m3_K": 2.73, "heat_carriers": {"median_free_path_nm": 28, "median_speed_km_per_s": 3.8, "median_lifetime_ps": 7.8, "percent_of_heat_capacity_that_carries_half_the_heat": 0.99}, "frequency_below_which_heat_is_carried_cm-1": {"50%": 79, "90%": 303}, "percent_of_heat_by_frequency_cm-1": {"0 to 50": 18, "50 to 100": 46, "100 to 150": 14, "150 to 200": 6, "200 to 250": 4, "250 to 300": 2, "300 to 350": 2, "350 to 400": 3, "400 to 450": 3, "over 450": 3}, "percent_of_heat_by_branch": {"1": 11, "2": 27, "3": 24, "4": 4, "5": 8, "6": 1, "7 to 54": 24}, "modes_that_carry_the_most_heat": [{"branch": 3, "at": "q = (1/9, 0, 0)", "equivalent_wavevectors": 6, "frequency_cm-1": 71, "speed_km_per_s": 7.8, "lifetime_ps": 19, "percent_of_heat": 9.2}, {"branch": 3, "at": "q = (1/9, 0, 1/5)", "equivalent_wavevectors": 12, "frequency_cm-1": 77, "speed_km_per_s": 7.0, "lifetime_ps": 11, "percent_of_heat": 7.5}, {"branch": 2, "at": "q = (1/9, 0, 0)", "equivalent_wavevectors": 6, "frequency_cm-1": 38, "speed_km_per_s": 4.2, "lifetime_ps": 41, "percent_of_heat": 5.9}, {"branch": 2, "at": "q = (1/9, 0, 1/5)", "equivalent_wavevectors": 12, "frequency_cm-1": 45, "speed_km_per_s": 3.8, "lifetime_ps": 26, "percent_of_heat": 5.0}, {"branch": 2, "at": "q = (1/9, 0, 2/5)", "equivalent_wavevectors": 12, "frequency_cm-1": 67, "speed_km_per_s": 3.5, "lifetime_ps": 25, "percent_of_heat": 3.3}, {"branch": 3, "at": "q = (0, 0, 1/5)", "equivalent_wavevectors": 2, "frequency_cm-1": 44, "speed_km_per_s": 5.8, "lifetime_ps": 41, "percent_of_heat": 3.3}, {"branch": 1, "at": "q = (1/9, 0, 1/5)", "equivalent_wavevectors": 12, "frequency_cm-1": 43, "speed_km_per_s": 3.8, "lifetime_ps": 12, "percent_of_heat": 2.3}, {"branch": 5, "at": "q = (1/9, 0, 2/5)", "equivalent_wavevectors": 12, "frequency_cm-1": 97, "speed_km_per_s": 5.1, "lifetime_ps": 7.7, "percent_of_heat": 2.1}], "heat_capacity_weighted_anharmonic_linewidth_percent_of_frequency": 1.2, "cubic_forces_at_classical_thermal_displacements_percent_of_harmonic": 11, "four_phonon_percent_of_heat_carrying_phonons_scattering": 12, "tunnelling_percent_of_conductivity": 3}, "structure": {"cell": {"a": 4.864, "c": 8.991}, "sites": [["Zn", "2b", 0, 0, 0], ["Si", "2c", "1/3", "2/3", 0.25], ["Te", "2d", "2/3", "1/3", 0.25], ["O", "12i", 0.0201, 0.3719, 0.1376]], "relaxed_in": "r²SCAN", "starting_structure": "a calculated one from the Alexandria database"}, "ground_state": {"method": "r²SCAN", "program": "dft", "energy_above_hull_meV_per_atom": 62, "magnetic_order": "none"}, "notes_on_the_results": {"notes": ["The conductivity would be 20% higher without four-phonon scattering, and unchanged in the relaxation-time approximation.", "Our own correction for the longest sound waves, which phono3py's mesh samples poorly, gives 14% of the conductivity.", "The grains' walls are taken to scatter every phonon. The conductivity in grains includes 0.28 W/(m K) of tunnelling, which was calculated again with the walls' scattering added to the modes' widths. The values by axis within one grain include tunnelling.", "Tunnelling isn't calculated again for the mean values without four-phonon scattering and with one isotope of each element, but is held at 0.27 W/(m K).", "By the fitted force constants, the lowest optical mode at Γ is 77 cm⁻¹, moving the atoms mostly perpendicular to c, with 52% of its kinetic energy on Te, 36% on O and 11% on Si; and the lowest mode of the waves that double the cell, at A, is 52 cm⁻¹, moving the atoms mostly perpendicular to c, with 43% of its kinetic energy on Te, 31% on O and 16% on Zn. A mode can be low because its atoms are heavy, so these shares needn't show which atom is held most loosely.", "A separate calculation of its harmonic spectrum, by frozen waves, found no imaginary mode at its own wavevectors."]}, "run_times": {"this_property": ["Drawing of randomly displaced supercells: 2 s on 4 vCPUs (AMD EPYC).", "r²SCAN single point, 66 runs: from 5 s (90 atoms, 4 k-points) to 31 s (90 atoms, 2×2×2 k-mesh) on 16 vCPUs, summing to 16 min.", "r²SCAN single point, 16 runs (54 atoms): from 18 s (6 k-points) to 41 s (2×2×2 k-mesh) on 4 vCPUs (Intel Xeon), summing to 8.9 min.", "r²SCAN DFPT permittivity and Born charges with their ground state (18 atoms, 75 k-points, further k-points of its own for the field's response): 22 s on 16 vCPUs (Intel Xeon).", "phono3py and FourPhonon, phonon Boltzmann transport with three-phonon scattering and randomly sampled four-phonon processes, after a fit of force constants to given forces (18 atoms, 405 three-phonon q-points): 3.9 min on 16 vCPUs (AMD EPYC).", "Together these used 6.0 vCPU-hours."]}}